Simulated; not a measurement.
{"formula": "Sr2CuAu3Sn4", "space_group": "P-4m2", "property": "Mössbauer parameters", "of": {"nucleus": "197Au"}, "method": {"name": "r²SCAN", "program": "dft", "known_error": "Those of linear gold(I) were 11 to 38% too small, and those of square-planar gold(III) up to 1.9 mm/s off, most of all where the measured one is near zero."}, "notes": ["Spin–orbit coupling is left out, which can move the gradients at and beside Au and Sn. In our tests it moved some heavy elements' by next to nothing, and Bi's in Bi₂Se₃ by over half.", "The line was fitted to shifts from −1.47 to +2.45 mm/s, so one outside that range may be further off.", "The remaining notes are on the crystal's structure and ground state.", "r²SCAN puts grey tin, the reference for Sn, about 0.1 eV per atom too far below white tin, the metal (against the real difference in Mehl et al., arXiv:2010.07168). So a metal's formation energy can be about 0.1 eV too high for each Sn atom, as our fit to measured intermetallics also finds, with a wide scatter. That changes its energy above the hull only where elemental Sn is a competing phase."], "caution": "Some of these results are doubtful; see the notes after them.", "structure": {"cell": {"a": 4.635, "c": 11.397}, "sites": [["Sr", "2g", 0, 0.5, 0.2379], ["Cu", "1a", 0, 0, 0], ["Au", "1b", 0.5, 0.5, 0], ["Au", "2g", 0, 0.5, 0.642], ["Sn", "1c", 0.5, 0.5, 0.5], ["Sn", "1d", 0, 0, 0.5], ["Sn", "2g", 0, 0.5, 0.8779]], "relaxed_in": "r²SCAN", "starting_structure": "a calculated one from the Alexandria database"}, "values": {"sites": {"Au1": {"isomer_shift_mm_per_s": null, "quadrupole_splitting_mm_per_s": -0.39, "Vzz_1e21_V_per_m2": -3.72, "asymmetry": 0, "Vzz_axis": "along c"}, "Au2": {"isomer_shift_mm_per_s": null, "quadrupole_splitting_mm_per_s": -0.77, "Vzz_1e21_V_per_m2": -7.22, "asymmetry": 0.1, "Vzz_axis": "along c (towards a neighbouring Sn)"}}}, "ground_state": {"method": "r²SCAN", "program": "dft", "energy_above_hull_meV_per_atom": 12, "magnetic_order": "none"}, "notes_on_the_results": {"notes": ["The parameters are for atoms at rest. Velocities are for the γ ray of 77.3 keV. The splitting has the sign of eQVzz, for the ground level's tabulated quadrupole moment Q of +547 mb (Stone, IAEA, INDC(NDS)-0833, 2021). A site's number counts its element's sites in the structure's order.", "At Au1 the isomer shift comes out as +2.84 mm/s.", "At Au2 the isomer shift comes out as +3.53 mm/s.", "At Au2, a coarser mesh of k-points changes the quadrupole splitting by 0.05 mm/s.", "By Löwdin's projections in the DFT code, Au1's d orbitals hold 9.64 electrons, and dxy + dx²−y² − (dxz + dyz)/2 − dz² is +0.01, with z along the axis of Vzz; Au2's d orbitals hold 9.63 electrons, and dxy + dx²−y² − (dxz + dyz)/2 − dz² is +0.01, with z along the axis of Vzz. These counts move charge from anions to cations, so they compare only between sites with like neighbours, and to about 0.03 electron. A positive imbalance makes Vzz more positive, but uneven p orbitals, which aren't counted, often outweigh it.", "The isomer shift is against a source in Pt, from the density at the nucleus by a straight line that is fitted to the measured shifts of 12 sites. It misses those by nearly a fifth of their range, so the shift isn't given as a value."]}, "run_times": {"this_property": ["r²SCAN single point with electric field gradients (10 atoms, 1,620 k-points): 3.8 min on 4 vCPUs (Intel Xeon).", "r²SCAN single point with electric field gradients on a coarser k-mesh as a check (10 atoms, 768 k-points): 1.9 min on 4 vCPUs (Intel Xeon).", "r²SCAN single point (10 atoms, 384 k-points): 40 s on 4 vCPUs (AMD EPYC).", "Together these used 25 vCPU-minutes."]}}